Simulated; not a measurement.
{"formula": "MgZnSe2", "space_group": "P3m1", "property": "point defect", "of": {"defect": "Li on Mg's site"}, "method": {"name": "HSE06 supercell at one k-point, with the atoms held where r²SCAN+rVV10 left them after a search in PBEsol, and corrected for its size", "program": "VASP 6.6.1, with our DFT code for the band gap and the permittivities, and pydefect 0.10.1 for the correction", "known_error": "Only two deep acceptors' levels were checked, which were 0.06 and 0.13 eV deeper than measured; it binds localised holes less deeply than our study in r²SCAN, by up to 2 eV in the widest gaps."}, "notes": ["Charges from +1 to −1 were calculated, in a supercell of 48 atoms whose images lie 10.6 Å apart. There, at one mean-value k-point, away from Γ, VASP relaxed nine defect structures with PBEsol, and then, with r²SCAN+rVV10, the best at each charge that the defect held. A relaxation stops, often at its first step in the second functional, once it is predicted to gain under 4 meV more in the first or 8 meV in the second, and that gain is counted. One that runs out of steps may have up to 50 meV left. The size correction (after Kumagai and Oba) uses a static permittivity of 8.0 to 8.1 by axis.", "This Li has no valence electron left to give once the defect's charge is −1, so at +1 the further holes are on the host's atoms. Only the nearest neighbours are listed, so longer bonds may be left out.", "The remaining notes are on the crystal's structure and ground state.", "The gap in r²SCAN+rVV10 is typically 20 to 30% too narrow, by our tests."], "caution": "Some of these results are doubtful; see the notes after them.", "structure": {"cell": {"a": 4.086, "c": 6.706}, "sites": [["Mg", "1a", 0, 0, 0], ["Zn", "1b", "1/3", "2/3", 0.4989], ["Se", "1a", 0, 0, 0.6157], ["Se", "1b", "1/3", "2/3", 0.1341]], "relaxed_in": "r²SCAN+rVV10", "starting_structure": "a calculated one from the Open Quantum Materials Database"}, "values": {"host_band_gap_eV": 2.77, "stable_charges": null, "transition_levels": [{"charges": "+1/0", "above_valence_band_eV": null, "below_conduction_band_eV": null}, {"charges": "0/-1", "above_valence_band_eV": null, "below_conduction_band_eV": null}]}, "ground_state": {"method": "r²SCAN+rVV10", "program": "our DFT code", "energy_above_hull_meV_per_atom": 33, "magnetic_order": "none"}, "notes_on_the_results": {"notes": ["VASP then ran HSE06 on four of the defect's structures and on the perfect cell, with the atoms held. Those are the states that were stable in r²SCAN or might become so, and the hybrid hasn't tested any other charge. The valence-band top is the perfect cell's highest level, moved by r²SCAN's step from its k-point to the true top, and the gap of 2.8 eV is HSE06's by our DFT code.", "As the Fermi level rises through the gap, the defect's charge seems to go from +1 to 0, then −1. (+1/0) isn't settled: at a charge of 0, the study in r²SCAN, with self-interaction taken out, traps its hole, and the hybrid binds it less than that study does, and by under 0.6 eV if at all, on a structure from that study. The charge of +1 may not be stable at all, since the state at a charge of 0 may lie lower. (0/−1) isn't settled: at a charge of 0, the study in r²SCAN, with self-interaction taken out, traps its hole, and the hybrid binds it less than that study does, and by under 0.6 eV if at all, on a structure from that study. Whatever that state's energy, the charges +1 and −1 cross 0.18 eV above the valence-band top and 2.59 eV below the conduction-band bottom, so the acceptor level is at least that deep.", "Counting from the valence-band top, the study from r²SCAN+rVV10's energies, in the same gap, has (0/−1) at 0.56 eV. That study's energy at a charge of 0 isn't plain r²SCAN's, whose self-interaction tends to spread a carrier. The trapped hole's energy is taken from its orbital, as calculated in the same structure without that carrier.", "At a charge of −1, it has 4 Se at 2.45 to 2.52 Å, where Mg had 4 Se at 2.52 to 2.58 Å. At a charge of +1, it has 4 Se at 2.37 to 2.52 Å, where Mg had 4 Se at 2.52 to 2.58 Å, and lies 0.5 Å off the site, and 2 Se atoms have moved 0.8 to 0.9 Å off their sites, and two Se have formed a bond of 2.43 Å.", "With self-interaction taken out, the study in r²SCAN traps a hole 0.56 eV from the valence-band top, at a charge of 0. Methods can differ by half an eV or more on such a carrier, even on one structure.", "These further numbers aren't settled. A state at a charge of 0 isn't counted, since a carrier is bound less than in r²SCAN with its self-interaction taken out. If it is counted, then by HSE06's own states, at +1, 0 and −1, (+1/0) lies 0.10 eV above the valence-band top, and (0/−1) lies 0.27 eV above the valence-band top. The energy of so spread a hole depends on the cell. At its one k-point, the perfect crystal's highest filled level lies 0.17 eV below the valence-band top, and the hole gains up to 0.11 eV by exchange with itself.", "No starting structure put a second hole into the first one's distortion, so a state with two may lie lower than any here, which would deepen its level or add one.", "HSE06 often makes so wide a gap too narrow, by a few tenths of an eV or, in the widest, by over 2 eV, so levels may lie further from one edge or both than is given, and one just inside the true gap may be missed.", "The remaining notes are on the crystal's structure and ground state.", "Another structure of this formula, one from Alexandria in space group Pna2_1, lies 9 meV per atom below the crystal."]}, "run_times": {"this_property": ["Our DFT code, r²SCAN single point, 2 runs (4 atoms): 5 s (450 k-points) and 6 s (144 k-points) on 4 vCPUs (AMD EPYC).", "Our DFT code, r²SCAN single point with band energies, 2 runs (4 atoms, 144 k-points): 4 s (bands at 4 k-points) and 6 s (bands at 82 k-points) on 4 vCPUs (AMD EPYC).", "Our DFT code, HSE06 single point (4 atoms, 144 k-points): 14 s on 16 vCPUs (AMD EPYC).", "Our DFT code, r²SCAN single point with band energies (4 atoms, 240 k-points, bands at 4 k-points): 7 s on 4 vCPUs (AMD EPYC).", "Our DFT code, r²SCAN DFPT Γ-point phonons, permittivity and Born charges with their ground state (4 atoms, 196 k-points, further k-points of its own for the field's response): 58 s on 4 vCPUs (AMD EPYC).", "pydefect, finite-size charge corrections, 17 runs: 2 to 4 s each on 4 vCPUs (AMD EPYC), summing to 44 s.", "Its runs, timed or not, include those on the perfect crystal, and the semilocal search for the defect's structures."]}}